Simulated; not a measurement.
{"formula": "NiMn(SeO4)2", "space_group": "P-3m1", "property": "surface energy and band edges", "of": {"face": "(0 0 0 1)", "termination": "O, with half a plane of Mn at 0.38 Å and Se at 1.61 Å beneath it as cut"}, "method": {"name": "r²SCAN+U (U = 2.4 eV on Ni and 1.7 eV on Mn) on a slab, with HSE06 for the band edges that are marked so", "program": "dft", "known_error": "Magnets with a gap are untested, and on ten faces of other crystals ionisation energies were on average 0.8 eV too low in r²SCAN and 0.4 eV off in HSE06, and up to 1.7 and 1.1 too low. No slab in those tests had a U."}, "notes": ["The slab was started in the crystal's magnetic order, and no other was tried at the face.", "The moments are sizes, for each element's outermost atoms, however deep those lie. Each is within a sphere whose radius is about 0.4 of its atom's shortest bond, so a change in that bond at the face changes the value by that alone.", "The cut isn't flat, but goes round some atoms.", "The cut breaks 12.1 Mn–O (2.29 Å) bonds per nm², for the two new faces together.", "With a U, the d or f electrons at a face may have several states, and no other was sought.", "The slab is bare and stoichiometric. A learned potential (PET-OMat) chose its cut and starting positions, from which r²SCAN+U relaxed it, with its middle held. A reconstruction may have been missed.", "The remaining notes are on the crystal's structure and ground state.", "In our tests on oxides, the gap in r²SCAN with a U missed measured ones by 0.5 eV on average, and was about as often too wide as too narrow.", "r²SCAN+U can choose the wrong magnetic order, or give one to a crystal that really has none."], "caution": "Some of these results are doubtful; see the notes after them.", "structure": {"cell": {"a": 5.355, "c": 6.209}, "sites": [["Ni", "1a", 0, 0, 0], ["Mn", "1b", 0, 0, 0.5], ["Se", "2d", "1/3", "2/3", 0.3024], ["O", "2d", "1/3", "2/3", 0.5616], ["O", "6i", 0.163, 0.837, 0.2223]], "relaxed_in": "r²SCAN+U (U = 2.4 eV on Ni and 1.7 eV on Mn)", "starting_structure": "a calculated one from the Alexandria database", "slab": {"atoms": 72, "thickness_A": 18.6, "surface_cell": {"a": 5.35, "b": 9.27, "gamma": 90.0}}}, "values": {"surface_energy_J_per_m2": 0.45, "ionisation_energy_eV": 6.95, "electron_affinity_eV": 3.95, "ionisation_energy_hse06_eV": 7.63, "electron_affinity_hse06_eV": 3.51, "gap_at_face_eV": 3.0, "tensile_surface_stress_averaged_over_directions_N_per_m": 0.5, "outer_atoms_move_out_from_slab_middle_A": {"O": {"least": -0.28, "greatest": -0.14}}, "moment_within_spheres_of_topmost_atoms_μB": {"Mn": 4.06, "Ni": 1.72}, "their_moment_within_spheres_in_the_crystal_μB": {"Mn": 4.41, "Ni": 1.73}}, "ground_state": {"method": "r²SCAN+U", "program": "dft", "energy_above_hull_meV_per_atom": 136, "magnetic_order": "antiferromagnetic"}, "notes_on_the_results": {"notes": ["Relaxing moves O atoms by up to 1.0 Å, so the values are of a face that has rearranged, and may no longer end as it was cut."]}, "run_times": {"this_property": ["The learned potential PET-OMat, first guess at the structure, which DFT may not use (24 atoms): 9 s on 4 vCPUs (AMD EPYC).", "The learned potential PET-OMat, screening and relaxations of candidate slabs, 4 runs: from 4.1 min (at most 96 atoms, 1 face) to 18 min (at most 96 atoms, 8 faces) on 16 vCPUs, summing to 40 min.", "r²SCAN+U relaxation in a fixed cell, 6 runs (spin-polarised, cell with vacuum): from 32 s (48 atoms, 6 k-points, 6 steps) to 8.4 min (144 atoms, 3 k-points, 8 steps) on 16 vCPUs, summing to 26 min.", "r²SCAN+U single point, 12 runs (spin-polarised): from 12 s (48 atoms, 20 k-points) to 5.1 min (120 atoms, 6 k-points, cell with vacuum) on 16 vCPUs, summing to 20 min.", "r²SCAN+U single point with band energies, 3 runs (spin-polarised, cell with vacuum): from 90 s (72 atoms, 12 k-points, bands at 18 k-points) to 11 min (144 atoms, 4 k-points, bands at 14 k-points) on 16 vCPUs, summing to 21 min.", "r²SCAN+U single point with band energies (24 atoms, 24 k-points, bands at 1 k-point, spin-polarised): 37 s on 4 vCPUs (Intel Xeon).", "HSE06 single point with band energies (24 atoms, 24 k-points, bands at 4 k-points, spin-polarised): 94 s on 16 vCPUs (Intel Xeon).", "HSE06 single point, 3 runs (spin-polarised, cell with vacuum): from 5.2 min (48 atoms, 6 k-points) to 12 min (72 atoms, 4 k-points) on 16 vCPUs, summing to 27 min.", "Together these used 36 vCPU-hours.", "These runs were for 3 cuts of its faces together."]}}